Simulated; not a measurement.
{"formula": "KCoO2", "space_group": "I-42d", "property": "infrared spectrum", "method": {"name": "r²SCAN+U (U = 2.3 eV on Co), from the harmonic vibrations at Γ and the Born charges, with those charges from Berry phases, and with the electronic permittivity in HSE06", "program": "dft", "known_error": "In our tests of r²SCAN on 200 measured infrared and Raman lines of 41 crystals, half of the frequencies were within 1.6% and nine in ten within 7%, soft ones worst, but no intensity was compared with a measurement; none of those tests was on a magnet."}, "notes": ["In our tests HSE06's electronic permittivity was 5% below the measured one in MnO, and 7 to 25% below PBEsol+U's in four oxides.", "By symmetry, the optical modes are A1 + 3B1, seen in Raman spectra alone; 3B2 + 6E, seen in both Raman and infrared spectra; and 2A2, seen in neither.", "Only a few kinds of bond are examined in naming a mode's motion, so it may also stretch others.", "The lines are at their harmonic, transverse frequencies. Stability away from Γ wasn't calculated. Intensities are areas, averaged over directions and for a mole of the formula as it's written. A relative one has the largest as 100, and is null where symmetry forbids the line. Brackets give the direction of the field that is absorbed. Only the main shares of the kinetic energy are given.", "The remaining notes are on the crystal's structure and ground state.", "In our tests on oxides, the gap in r²SCAN with a U missed measured ones by 0.5 eV on average, and was about as often too wide as too narrow.", "r²SCAN+U can choose the wrong magnetic order, or give one to a crystal that really has none."], "caution": "The crystal's structure or ground state is in some doubt; see the notes after the results.", "structure": {"cell": {"a": 5.784, "c": 7.062}, "sites": [["K", "4a", 0, 0, 0], ["Co", "4b", 0, 0, 0.5], ["O", "8d", 0.3716, 0.25, 0.125]], "relaxed_in": "r²SCAN+U (U = 2.3 eV on Co)", "starting_structure": "a calculated one from the Open Quantum Materials Database"}, "values": {"infrared_active_lines": 9, "strongest_line_cm-1": 619, "its_intensity_km_per_mol": 1513, "total_intensity_km_per_mol": 3944, "highest_polar_longitudinal_frequency_cm-1": 753, "lines": [{"frequency_cm-1": 99, "symmetry": "B2 (∥ c)", "relative_intensity": 24, "raman_active": true, "kinetic_energy": "K 50%, O 50%"}, {"frequency_cm-1": 122, "symmetry": "B1", "relative_intensity": null, "raman_active": true, "kinetic_energy": "K 99%"}, {"frequency_cm-1": 132, "symmetry": "E (⊥ c)", "relative_intensity": 2, "raman_active": true, "kinetic_energy": "O 71%, K 26%"}, {"frequency_cm-1": 155, "symmetry": "E (⊥ c)", "relative_intensity": 2, "raman_active": true, "kinetic_energy": "K 71%, Co 21%"}, {"frequency_cm-1": 161, "symmetry": "B2 (∥ c)", "relative_intensity": 18, "raman_active": true, "kinetic_energy": "Co 52%, O 28%, K 20%"}, {"frequency_cm-1": 170, "symmetry": "E (⊥ c)", "relative_intensity": 0, "raman_active": true, "kinetic_energy": "K 71%, O 25%"}, {"frequency_cm-1": 199, "symmetry": "A2", "relative_intensity": null, "raman_active": false, "kinetic_energy": "O 100%"}, {"frequency_cm-1": 201, "symmetry": "B1", "relative_intensity": null, "raman_active": true, "kinetic_energy": "Co 78%, O 22%"}, {"frequency_cm-1": 237, "symmetry": "E (⊥ c)", "relative_intensity": 20, "raman_active": true, "kinetic_energy": "Co 66%, O 33%"}, {"frequency_cm-1": 358, "symmetry": "A1", "relative_intensity": null, "raman_active": true, "kinetic_energy": "O 100%"}, {"frequency_cm-1": 378, "symmetry": "B1", "relative_intensity": null, "raman_active": true, "kinetic_energy": "O 78%, Co 22%"}, {"frequency_cm-1": 429, "symmetry": "E (⊥ c)", "relative_intensity": 40, "raman_active": true, "kinetic_energy": "O 50%, Co 50%", "motion": "stretches Co–O"}, {"frequency_cm-1": 476, "symmetry": "B2 (∥ c)", "relative_intensity": 54, "raman_active": true, "kinetic_energy": "O 97%", "motion": "stretches Co–O"}, {"frequency_cm-1": 619, "symmetry": "E (⊥ c)", "relative_intensity": 100, "raman_active": true, "kinetic_energy": "O 89%", "motion": "stretches Co–O"}, {"frequency_cm-1": 714, "symmetry": "A2", "relative_intensity": null, "raman_active": false, "kinetic_energy": "O 100%", "motion": "stretches Co–O"}]}, "ground_state": {"method": "r²SCAN+U", "program": "dft", "energy_above_hull_meV_per_atom": 18, "magnetic_order": "antiferromagnetic"}, "notes_on_the_results": {"notes": ["The Born charges, as means over directions and each element's atoms, are 1.19 for K, 3.82 for Co and −2.50 for O. A line's dipole needn't follow from the mean Born charges, since their principal values run from −4.54 to −1.32 for O.", "The remaining notes are on the crystal's structure and ground state.", "The crystal lies 18 meV per atom above another structure of this formula, a measured one (COD 1527585) in space group P4/nmm."]}, "run_times": {"this_property": ["r²SCAN+U finite-difference Γ-point phonons with their ground state (8 atoms, 192 k-points, spin-polarised): 2.1 min on 16 vCPUs (AMD EPYC).", "r²SCAN+U single point with Berry-phase polarisation (8 atoms, 7×7×7 k-mesh, spin-polarised): 27 s on 4 vCPUs (Intel Xeon).", "r²SCAN+U single point with Berry-phase polarisation, 7 runs (8 atoms, 7×7×7 k-mesh, spin-polarised): 15 to 47 s each on 16 vCPUs, summing to 3.2 min.", "HSE06 single point (8 atoms, 75 k-points, spin-polarised): 68 s on 16 vCPUs (Intel Xeon).", "HSE06 DFPT permittivity and Born charges with their ground state (8 atoms, 75 k-points, further k-points of its own for the field's response, spin-polarised): 2.0 min on 32 vCPUs (Intel Xeon).", "Together these used 2.9 vCPU-hours."]}}